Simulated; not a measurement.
{"formula": "CdCrO4", "space_group": "Cmcm", "property": "dielectric response", "method": {"name": "r²SCAN perturbation theory, at 0 K", "program": "dft", "known_error": "In our tests against measurements, in r²SCAN, electronic permittivities under 5, in transition metals' compounds, were typically 10% off (4 crystals), and static ones under 20 were 4% off (85, mostly measured at room temperature)."}, "notes": ["The indices and the reflectance, at normal incidence, hold well below the gap and above the vibrations, and the polarisability is by Clausius and Mossotti's relation. A single permittivity is a mean over directions, and the single index and the reflectance follow from the mean electronic permittivity. The principal indices are listed lowest first, and the birefringence is their spread.", "Tensors have x along a and y in the plane of a and b, and a Born tensor is that of the atom at its site's listed position, with a row for each direction of the field. An element's sites are numbered in the structure's order.", "The listed frequencies are harmonic, at Γ and transverse, with each degenerate set given once. Stability away from Γ wasn't calculated.", "The remaining notes are on the crystal's structure and ground state.", "The gap in r²SCAN is typically 20 to 30% too narrow, by our tests."], "structure": {"cell": {"a": 5.678, "b": 8.697, "c": 6.963}, "sites": [["Cd", "4a", 0, 0, 0], ["Cr", "4c", 0, 0.361, 0.25], ["O", "8f", 0, 0.2555, 0.0596], ["O", "8g", 0.2424, 0.4709, 0.25]], "relaxed_in": "r²SCAN", "starting_structure": "a calculated one from the Materials Project"}, "values": {"static_permittivity": 8.06, "electronic_permittivity": 3.87, "ionic_permittivity": 4.19, "refractive_index": 1.97, "principal_refractive_indices": [1.898, 1.952, 2.05], "birefringence": 0.152, "reflectance_below_the_gap": 0.106, "electronic_polarisability_Å3_per_formula_unit": 10.0, "static_permittivity_tensor": [[10.3, 0, 0], [0, 7.23, 0], [0, 0, 6.69]], "electronic_permittivity_tensor": [[4.2, 0, 0], [0, 3.81, 0], [0, 0, 3.6]], "born_charges_e": [{"site": "Cd", "mean": 2.78, "tensor": [[3.06, 0, 0], [0, 2.75, -0.81], [0, 0.63, 2.53]]}, {"site": "Cr", "mean": 3.4, "tensor": [[3.91, 0, 0], [0, 3.37, 0], [0, 0, 2.92]]}, {"site": "O1", "mean": -1.3, "tensor": [[-0.45, 0, 0], [0, -1.69, -1.11], [0, -1.27, -1.77]]}, {"site": "O2", "mean": -1.79, "tensor": [[-3.04, -1.37, 0], [-1.31, -1.37, 0], [0, 0, -0.95]]}], "infrared_active_frequencies_cm-1": [77, 98, 134, 169, 188, 194, 274, 372, 378, 400, 428, 822, 858, 949, 961], "permittivity_that_each_adds": [0.38, 0.48, 0.21, 0.63, 1.09, 0.22, 0.24, 0.01, 0.0, 0.04, 0.04, 0.44, 0.15, 0.16, 0.1], "other_optical_frequencies_cm-1": [80, 101, 126, 138, 144, 197, 201, 295, 350, 377, 391, 398, 401, 422, 796, 859, 951, 983], "highest_polar_longitudinal_frequency_cm-1": 1017}, "ground_state": {"method": "r²SCAN", "program": "dft", "energy_above_hull_meV_per_atom": 0, "magnetic_order": "none"}, "notes_on_the_results": {"notes": ["Of the 4.19 that the ions add to the mean permittivity, 1.09 comes from the vibration at 188 cm⁻¹ (kinetic energy 54% O, 35% Cd and 11% Cr), 0.63 from that at 169 cm⁻¹ (76% Cd and 16% O) and 0.48 from that at 98 cm⁻¹ (79% O and 15% Cd). The lowest vibration that adds 0.1 or more is at 77 cm⁻¹ (66% Cd and 31% O), and adds 0.38. The polar vibrations' mean frequency, weighted by what each adds and taken over inverse squares, is 149 cm⁻¹.", "The lowest optical vibration's kinetic energy is 66% Cd and 31% O, and the highest one's 67% O and 33% Cr.", "The structure's symmetry forbids piezoelectricity."]}, "run_times": {"this_property": ["r²SCAN DFPT Γ-point phonons, permittivity and Born charges with their ground state (12 atoms, 96 k-points, further k-points of its own for the field's response): 26 s on 16 vCPUs (Intel Xeon)."]}}